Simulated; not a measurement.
{"formula": "FePtAl", "space_group": "Cmcm", "property": "electric field gradients and quadrupole couplings", "method": {"name": "r²SCAN", "program": "dft", "known_error": "These runs use the DFT code's usual PAW data, as the ground state did."}, "notes": ["The gradients are for atoms at rest. Vzz is the tensor's principal value of largest size. A coupling is the size of eQVzz/h, for the isotope's tabulated quadrupole moment Q (Stone, IAEA, INDC(NDS)-0833, 2021).", "Spin–orbit coupling is left out, which can move the gradients at and beside Pt. In our tests it moved some heavy elements' by next to nothing, and Bi's in Bi₂Se₃ by over half.", "We haven't compared a gradient at Pt with measurement, so the known error doesn't cover it.", "The gradients are those of the magnetic state, whose order, uneven filling of the orbitals or slight distortion can give a site a gradient or an asymmetry that the structure's symmetry forbids. Where it makes a site's atoms differ, the largest is given. An NQR line leaves out the hyperfine field of that order, which would split it.", "The remaining notes are on the crystal's structure and ground state.", "r²SCAN puts the magnetic metals Cr, Fe and Co too low in energy beside many of their compounds, so one that has been made can seem unstable, most of all where that element is among its competing phases.", "r²SCAN can give a metal moments that are too large, or that the real one lacks, and can choose the wrong order."], "caution": "Some of these results are doubtful; see the notes after them.", "structure": {"cell": {"a": 3.305, "b": 12.567, "c": 3.943}, "sites": [["Fe", "4c", 0, 0.2494, 0.25], ["Pt", "4c", 0, 0.9177, 0.25], ["Al", "4c", 0, 0.5879, 0.25]], "relaxed_in": "r²SCAN", "starting_structure": "a calculated one from the Alexandria database"}, "values": {"sites": {"Fe": {"Vzz_1e21_V_per_m2": 4.01, "asymmetry": 0.28}, "Pt": {"Vzz_1e21_V_per_m2": 16.9, "asymmetry": 0.72, "Vzz_axis": "along a"}, "Al": {"Vzz_1e21_V_per_m2": 0.64, "asymmetry": 0.86, "isotope": "27Al", "quadrupole_coupling_size_MHz": 2.27, "highest_NQR_line_MHz": 0.614}}}, "ground_state": {"method": "r²SCAN", "program": "dft", "energy_above_hull_meV_per_atom": 84, "magnetic_order": "ferromagnetic"}, "notes_on_the_results": {"notes": ["By Löwdin's projections in the DFT code, Pt's d orbitals hold 9.06 electrons, and dxy + dx²−y² − (dxz + dyz)/2 − dz² is −0.04, with z along the axis of Vzz. These counts move charge from anions to cations, so they compare only between sites with like neighbours, and to about 0.03 electron. A positive imbalance makes Vzz more positive, but uneven p orbitals, which aren't counted, often outweigh it.", "The gradient at Pt is what is left of large parts that cancel.", "At Fe and Al, a coarser mesh of k-points may change the gradient by up to a quarter, or by 0.04 × 10²¹ V/m² where it is small.", "Where the asymmetry is near 1, Vzz's sign and axis say little."]}, "run_times": {"this_property": ["r²SCAN single point with electric field gradients (6 atoms, 4,800 k-points, spin-polarised): 73 s on 16 vCPUs (Intel Xeon).", "r²SCAN single point with electric field gradients on a coarser k-mesh as a check (6 atoms, 2,340 k-points, spin-polarised): 67 s on 4 vCPUs (Intel Xeon).", "r²SCAN single point (6 atoms, 1,120 k-points, spin-polarised): 2.6 min on 4 vCPUs (Intel Xeon).", "Together these used 34 vCPU-minutes."]}}